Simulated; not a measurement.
{"formula": "Sr8AuBi5", "space_group": "I-4", "property": "refractive index and optical absorption", "method": {"name": "r²SCAN with spin–orbit coupling, by independent particles, with the shift that would give HSE06's gap without the coupling, and without excitons, local fields or phonons", "program": "dft", "known_error": "In our tests it missed 15 measured gaps of compounds of Tl, Pb or Bi by 0.4 eV on average, mostly too low, and eight refractive indices were 4% too high."}, "notes": ["Each transition is smeared by 0.1 eV, which limits how well an onset is placed.", "The remaining notes are on the crystal's structure and ground state.", "The ground state's two gaps alone don't show whether spin–orbit coupling has inverted the bands.", "Without spin–orbit coupling, the gap in r²SCAN+rVV10 of a compound of Pb, Bi or Po can be far wider than the real one, as it is in PbTe and Bi₂Te₃.", "With spin–orbit coupling a gap in r²SCAN+rVV10 is usually too narrow, unless the bands are inverted, so it needn't be nearer the real one than the gap without."], "structure": {"cell": {"a": 10.045, "c": 10.064}, "sites": [["Sr", "8g", 0.0707, 0.3257, 0.9515], ["Sr", "8g", 0.0759, 0.1817, 0.3135], ["Au", "2a", 0, 0, 0], ["Bi", "2c", 0, 0.5, 0.25], ["Bi", "8g", 0.1305, 0.2505, 0.6323]], "relaxed_in": "r²SCAN+rVV10", "starting_structure": "a calculated one from the Alexandria database"}, "values": {"refractive_index_at_long_wavelengths": 3.64, "electronic_permittivity": 13.3, "refractive_index_at_589_nm": 3.5, "refractive_index_at_589_nm_by_polarisation": {"across c": 3.56, "along c": 3.36}, "birefringence_at_long_wavelengths": 0.204, "birefringence_at_589_nm": 0.199, "abbe_number": null, "onset_of_direct_absorption_at_1_per_μm_eV": 0.72, "onset_above_band_gap_eV": 0.15, "onset_of_direct_absorption_at_10_per_μm_eV": 1.07, "direct_absorption_at_589_nm_per_μm": 29, "efficiency_of_an_ideal_solar_cell_0.5_μm_thick_by_direct_absorption_percent": 16.8}, "ground_state": {"method": "r²SCAN+rVV10", "program": "dft", "energy_above_hull_meV_per_atom": 26, "magnetic_order": "none"}, "notes_on_the_results": {"notes": ["Every transition is moved up by 0.19 eV, which without the coupling would make the least direct gap 1.20 eV, as in HSE06. The coupling narrows r²SCAN's least direct gap by 0.51 eV, to 0.49 eV, which the shift makes 0.69 eV. It narrows r²SCAN's band gap by 0.45 eV, and the same change turns the 1.03 eV in HSE06 into 0.58 eV.", "The polarisations' onsets lie close together: their spread, from where one reaches 1 per μm to where all do, is 0.05 eV.", "Up to 8 eV, the mean ε₂, smoothed by 0.1 eV, has peaks of 11 at 1.6 eV and 12 at 2.4 eV.", "Light of 589 nm lies above the direct gap, so the index there is the real part of a complex one, which we haven't tested and which can change fast with the wavelength. The mean index doesn't rise from 656 nm to 486, where it is 3.19 and 2.90, so it has no Abbe number.", "Sunlight (AM1.5G) offers 63.5 mA/cm² above the band gap of 0.58 eV, of which a film 500 nm thick on a mirror, with no reflection at its front, absorbs 59.2 by direct transitions. With only the radiative loss of a perfect absorber with that gap, a film's efficiency would be 16.8%.", "Without the coupling, by the same functional and shift, absorption would reach 1 per μm at 1.20 eV, which is 0.17 eV above its band gap of 1.03 eV; at 589 nm the absorption would be 32 per μm and the index 3.48; a film's efficiency would be 27.0%."]}, "run_times": {"this_property": ["r²SCAN single point, 2 runs (14 atoms): 9 s (3×3×3 k-mesh) and 27 s (72 k-points) on 4 vCPUs (AMD EPYC).", "r²SCAN single point with band energies, 3 runs (14 atoms, 45 k-points): from 16 s (bands at 35 k-points) to 17 s (bands at 30 k-points) on 16 vCPUs (AMD EPYC), summing to 50 s.", "HSE06 single point with band energies (14 atoms, 3×3×3 k-mesh, bands at 7 k-points): 59 s on 16 vCPUs (AMD EPYC).", "r²SCAN+SOC single point with band energies (14 atoms, 3×3×3 k-mesh, with a search for the band edges over many further k-points): 21 s on 16 vCPUs (AMD EPYC).", "r²SCAN+SOC ground state and band symmetries (14 atoms, 4×4×4 k-mesh): 2.9 min on 16 vCPUs (AMD EPYC).", "r²SCAN+SOC single point with independent-particle optics (14 atoms, 108 k-points, 864-point k-mesh for the optics, 426 bands): 15 min on 16 vCPUs (AMD EPYC).", "r²SCAN single point with independent-particle optics (14 atoms, 108 k-points, 864-point k-mesh for the optics, 213 bands): 2.1 min on 16 vCPUs (AMD EPYC).", "r²SCAN single point with independent-particle optics (14 atoms, 4×4×4 k-mesh, 213 bands, k·p interpolation between the k-points): 1.9 min on 4 vCPUs (AMD EPYC).", "Together these used 6.1 vCPU-hours."]}}